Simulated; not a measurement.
{"material": "Fm-3m Rh(111) on R-3m PtTe(0001)", "family": "joints between two conductors", "design": {"substrate": "PtTe", "film": "Rh", "fit": 1}, "method": "One abrupt interface between two stoichiometric slabs in vacuum, at 0 K, with the film strained to the substrate. Indices are on the axes of each space group's standard setting. Each crystal was relaxed beforehand in r²SCAN+rVV10 in VASP. The learned potential PET-MAD ranked its faces and endings, and with D3 chose the arrangement, and but for magnetic metals and some other magnets set the film's thinning and inner displacements and each slab's far face, which DFT holds as they are. r²SCAN+rVV10 in our DFT code (PAW, 480 eV, dipole correction) relaxed up to 6 Å on each side of the interface, and the same atoms of each slab alone, for up to three pairs of endings. The values are those of the pair with the highest work of separation less the cost of its two cuts, which is the potential's less what the bare slabs gain in DFT.", "check_against_measurements": {"summary": "The works were compared with published values for 30 pairs. The 6 pairs of solid elements, whose values rest on estimated surface energies, were 0.27 J/m² off (root mean square), but the 24 of a metal on a carbide, nitride or boride, mostly measured as liquid drops and then raised by 28% (the median by which the solid metals' calculated surface energies exceed their liquids' measured surface tensions), were 1.3 J/m² too high on average, and their differences hardly beat predicting none (1.15 against 1.26 J/m²). The work functions of 41 faces, nearly all of elements, were 0.31 eV off, and 0.11 eV too low on average. Works between other compounds, and the distance, are unchecked. About a fifth of the library was added after this comparison: most of its magnets, ordered alloys and semimetals, every crystal of over 24 atoms, and those with Pr, Nd or a noble gas.", "properties": {"work of separation": {"bar": "missed, with an error in a change of 1.18 J/m², against a bar of 0.45 and 1.44 for predicting no change", "least_change_taken_as_resolved": "1.45 J/m²"}, "contact potential": {"bar": "missed, with an error in a change of 0.41 eV, against a bar of 0.30 and 0.82 for predicting no change", "least_change_taken_as_resolved": "0.45 eV"}}}, "warnings": ["Nothing tests how far the two crystals would react in time, or whether this interface could be grown. Other faces, endings or oxygen contents can give very different values."], "substrate": {"formula": "PtTe", "space_group": "R-3m", "lattice_lengths_A": [3.96, 3.96, 20.328], "face": "(0001)", "cells_in_the_ending": 1, "outer_planes_before_relaxing": "Te, Pt at 1.2 Å, Pt at 2.7 Å", "on_the_relaxed_bare_face": "each element's outermost atom lies at a depth of 0.0 Å for Te and 1.2 Å for Pt", "bare_work_function_eV": 4.78}, "film": {"formula": "Rh", "space_group": "Fm-3m", "lattice_lengths_A": [3.795, 3.795, 3.795], "face": "(111)", "cells_in_the_ending": 1, "outer_planes_before_relaxing": "Rh, Rh at 2.2 Å", "note": "The lattice lengths are the unstrained crystal's, and the bare levels the strained film's.", "bare_work_function_eV": 5.26}, "fit": "9 cells of Rh(111) on 4 of PtTe(0001), with [01-1] along [1-210], in 54.3 Å² and 86 atoms; the film is strained by −1.6% and −1.6% in the plane and +1.1% along its normal", "values": {"work_of_separation_J_per_m2": 2.17, "shortest_distance_across_A": 2.51, "contact_potential_eV": 0.48}, "standard_errors": {}, "definitions": {"work_of_separation_J_per_m2": "The energy to part the interface into two relaxed slabs, with the film still strained.", "shortest_distance_across_A": "The shortest distance between an atom of the substrate and one of the film.", "contact_potential_eV": "The film's work function less the substrate's, on the bare faces that join."}, "search": ["the learned potential PET-MAD, with D3's dispersion, relaxed 32 placings, and has a work of separation of 2.25 J/m² for this one", "PtTe ends, before relaxing and in one cell of its face, in Te, Pt at 1.2 Å, Pt at 2.7 Å"], "other_endings": [], "bonding": "shortest distance across 2.51 Å (Rh–Te, the film's atom first); contacts within 1.17 times their covalent radii and 0.7 Å of both atoms' shortest: Rh–Te 20.2 per nm² at 2.51–3.27 Å", "structure": {"cell_A": [[7.92, 0.0, 0.0], [-3.96, 6.859, 0.0], [0.0, 0.0, 38.4]], "symbols": "Te Pt Pt Te Te Pt Pt Te Te Pt Pt Te Te Pt Pt Te Te Pt Pt Te Te Pt Pt Te Te Pt Pt Te Te Pt Pt Te Rh Rh Rh Rh Rh Rh Rh Rh Rh Rh Rh Rh Rh Rh Rh Rh Rh Rh Rh Rh Rh Rh Rh Rh Rh Rh Rh Rh Rh Rh Rh Rh Rh Rh Rh Rh Rh Rh Rh Rh Rh Rh Rh Rh Rh Rh Rh Rh Rh Rh Rh Rh Rh Rh", "substrate_atoms": 32, "positions_from_the_learned_potential_A": [[1.97, 3.43, 7.21], [-0.01, 2.28, 8.45], [1.98, 1.14, 9.93], [7.92, 0.0, 11.19], [-0.01, 2.28, 13.9], [1.96, 1.14, 15.17], [1.99, 3.44, 16.62], [-0.01, 2.28, 17.8], [-0.01, 6.86, 7.21], [-1.99, 5.71, 8.45], [-0.0, 4.57, 9.93], [5.94, 3.43, 11.19], [-1.98, 5.72, 13.92], [-0.01, 4.57, 15.17], [-0.01, 6.85, 16.66], [-1.98, 5.73, 17.97], [5.93, 3.43, 7.21], [3.95, 2.28, 8.45], [5.94, 1.14, 9.93], [3.96, 0.0, 11.19], [3.95, 2.27, 13.93], [5.93, 1.14, 15.17], [5.9, 3.44, 16.62], [3.95, 2.26, 17.97], [3.95, 6.86, 7.21], [1.97, 5.71, 8.45], [3.96, 4.57, 9.93], [1.98, 3.43, 11.19], [1.95, 5.72, 13.92], [3.94, 4.57, 15.15], [3.95, 6.83, 16.62], [1.96, 5.72, 17.98], [1.21, 1.53, 31.19], [1.21, 3.06, 29.02], [-0.11, 2.3, 26.84], [1.21, 1.53, 24.64], [1.21, 3.06, 22.45], [-0.11, 2.3, 20.3], [2.53, 3.82, 31.19], [2.53, 5.34, 29.02], [1.21, 4.59, 26.84], [2.53, 3.82, 24.63], [2.53, 5.35, 22.44], [1.21, 4.58, 20.24], [3.85, 6.11, 31.19], [-0.11, 0.77, 29.02], [6.49, 0.01, 26.84], [3.85, 6.11, 24.63], [-0.11, 0.78, 22.45], [6.49, 0.02, 20.25], [3.85, 1.53, 31.19], [3.85, 3.06, 29.02], [2.53, 2.3, 26.84], [3.84, 1.54, 24.62], [3.85, 3.06, 22.44], [2.53, 2.3, 20.21], [5.17, 3.82, 31.19], [-2.75, 5.34, 29.02], [3.85, 4.59, 26.84], [5.16, 3.83, 24.63], [-2.75, 5.35, 22.44], [3.85, 4.59, 20.27], [-1.43, 6.11, 31.19], [2.53, 0.77, 29.02], [1.21, 0.01, 26.84], [-1.43, 6.11, 24.62], [2.52, 0.78, 22.43], [1.2, 0.02, 20.23], [6.49, 1.53, 31.19], [-1.43, 3.06, 29.02], [5.17, 2.3, 26.84], [6.48, 1.54, 24.64], [-1.43, 3.06, 22.45], [5.18, 2.3, 20.26], [-0.11, 3.82, 31.19], [-0.11, 5.34, 29.02], [-1.43, 4.59, 26.84], [-0.11, 3.83, 24.64], [-0.11, 5.34, 22.44], [-1.43, 4.58, 20.25], [1.21, 6.11, 31.19], [5.17, 0.77, 29.02], [3.85, 0.01, 26.84], [1.21, 6.11, 24.62], [5.17, 0.78, 22.44], [3.85, 0.01, 20.26]], "relaxed_positions_A": [[1.97, 3.43, 7.21], [-0.01, 2.28, 8.45], [1.98, 1.14, 9.93], [7.92, 0.0, 11.19], [0.04, 2.26, 13.91], [2.0, 1.12, 15.18], [2.03, 3.41, 16.65], [0.01, 2.27, 17.78], [-0.01, 6.86, 7.21], [-1.99, 5.71, 8.45], [-0.0, 4.57, 9.93], [5.94, 3.43, 11.19], [-1.94, 5.69, 13.97], [0.02, 4.54, 15.19], [0.03, 6.83, 16.68], [-1.93, 5.7, 18.0], [5.93, 3.43, 7.21], [3.95, 2.28, 8.45], [5.94, 1.14, 9.93], [3.96, 0.0, 11.19], [3.99, 2.25, 13.97], [5.97, 1.13, 15.19], [5.93, 3.43, 16.64], [3.98, 2.24, 18.0], [3.95, 6.86, 7.21], [1.97, 5.71, 8.45], [3.96, 4.57, 9.93], [1.98, 3.43, 11.19], [2.0, 5.7, 13.96], [3.97, 4.55, 15.18], [4.0, 6.8, 16.64], [1.99, 5.7, 17.99], [1.23, 1.52, 31.24], [1.24, 3.05, 29.07], [-0.09, 2.29, 26.89], [1.23, 1.53, 24.67], [1.25, 3.04, 22.47], [-0.06, 2.28, 20.29], [2.55, 3.81, 31.24], [2.56, 5.33, 29.07], [1.23, 4.58, 26.89], [2.55, 3.82, 24.68], [2.57, 5.33, 22.48], [1.26, 4.56, 20.25], [3.87, 6.1, 31.24], [-0.08, 0.76, 29.07], [6.51, 0.01, 26.89], [3.87, 6.1, 24.68], [-0.07, 0.76, 22.48], [6.55, -0.0, 20.26], [3.87, 1.52, 31.24], [3.88, 3.05, 29.07], [2.55, 2.29, 26.89], [3.87, 1.53, 24.67], [3.88, 3.05, 22.48], [2.57, 2.29, 20.25], [5.19, 3.81, 31.24], [-2.72, 5.33, 29.07], [3.87, 4.58, 26.89], [5.19, 3.82, 24.68], [-2.72, 5.33, 22.48], [3.89, 4.56, 20.29], [-1.41, 6.1, 31.24], [2.56, 0.76, 29.07], [1.23, 0.01, 26.89], [-1.42, 6.1, 24.67], [2.56, 0.76, 22.47], [1.25, -0.01, 20.25], [6.51, 1.52, 31.24], [-1.4, 3.05, 29.07], [5.19, 2.29, 26.89], [6.51, 1.53, 24.68], [-1.39, 3.04, 22.48], [5.22, 2.29, 20.28], [-0.09, 3.81, 31.24], [-0.08, 5.33, 29.07], [-1.41, 4.58, 26.89], [-0.09, 3.82, 24.68], [-0.07, 5.33, 22.47], [-1.39, 4.55, 20.27], [1.23, 6.1, 31.24], [5.2, 0.76, 29.07], [3.87, 0.01, 26.89], [1.23, 6.1, 24.67], [5.21, 0.76, 22.47], [3.9, -0.01, 20.27]], "largest_force_eV_per_A": 0.062}, "run_times": ["structure search with the learned potential PET-MAD and D3 (86 atoms): 138 s on 16 vCPUs (AMD EPYC).", "r²SCAN+rVV10 relaxation of a slab in our DFT code, 3 runs (32 to 86 atoms): 24 to 149 s each on 16 vCPUs (AMD EPYC).", "r²SCAN+rVV10 single point of a slab in our DFT code, 3 runs (32 to 86 atoms): 68 to 441 s each on 16 vCPUs (AMD EPYC)."]}